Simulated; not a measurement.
{"series": "decomposition of an adsorbed fragment, as the crystal changes (reaction: CH₃* → CH₂* + H*; face: (001)-2×1; cover of the other sites: none; site: the two atoms of one dimer; other atom's group: H)", "what_changes": "the crystal", "about": "These values are gathered from the members' own records, and the series may have further members that aren't given here. A pair of members is compared in the methods that have both. The methods disagree on it if two put it in opposite orders, each by more than any stated margin, and it's otherwise too close to tell if one is within that margin. Signs are counted likewise. A percentage is null where the mean size is within the margin. Agreement between methods doesn't show that they're right.", "quantities": [{"quantity": "the barrier from the lowest earlier minimum on the surface to the saddle, in eV", "methods_and_checks": ["Plane-wave PAW DFT on slabs in the DFT code, with no zero-point terms. A learned potential proposed the structures, r²SCAN+rVV10 converged them, and any other method is a single point on those. This sort of step missed our check against measurements. Against a barrier that we estimated from the measured lifetime of SiH₃ on Si(001) and an assumed prefactor, with zero-point terms added and the lowest of our mechanisms, r²SCAN+rVV10 was 0.34 eV too low (36% of its size). On the same structures the error was 0.34 eV (37%) in HSE06-D3(BJ), 0.53 eV (56%) in rev-vdW-DF2, 0.40 eV (43%) in RPBE. RPBE has no dispersion term, so can put a state that dispersion binds, as it does a large adsorbed molecule, far too high. The methods' agreement is therefore also counted without it."], "members": [{"member": "Ge, at the two atoms of one dimer (Ge–CH₃ and Ge–H)", "note": "Its own record lists a doubt. ", "r²SCAN+rVV10": 2.93, "HSE06-D3(BJ)": 3.17, "rev-vdW-DF2": 2.75, "RPBE": 2.9}, {"member": "Si, at the two atoms of one dimer (Si–CH₃ and Si–H)", "note": "Its own record lists a doubt. In one of its states a bare dimer is flat, and the methods disagree on what that costs.", "r²SCAN+rVV10": 1.99, "HSE06-D3(BJ)": 2.21, "rev-vdW-DF2": 2.11, "RPBE": 2.16}], "agreement": {"margin": 0.03, "all methods but RPBE": {"on_each_member's_sign": {"agree": 2, "disagree": 0}, "on_each_pair's_order": {"agree": 1, "disagree": 0}}, "all methods": {"on_each_member's_sign": {"agree": 2, "disagree": 0}, "on_each_pair's_order": {"agree": 1, "disagree": 0}}, "HSE06-D3(BJ) against r²SCAN+rVV10": {"on_each_member's_sign": {"agree": 2, "disagree": 0}, "on_each_pair's_order": {"agree": 1, "disagree": 0}, "mean_difference": 0.23, "mean_absolute_difference_as_percent_of_the_mean_size": 9.3, "mean_absolute_difference_in_changes_between_members_as_percent_of_their_mean_size": 2.1}, "rev-vdW-DF2 against r²SCAN+rVV10": {"on_each_member's_sign": {"agree": 2, "disagree": 0}, "on_each_pair's_order": {"agree": 1, "disagree": 0}, "mean_difference": -0.03, "mean_absolute_difference_as_percent_of_the_mean_size": 6.1, "mean_absolute_difference_in_changes_between_members_as_percent_of_their_mean_size": 31.9}, "RPBE against r²SCAN+rVV10": {"on_each_member's_sign": {"agree": 2, "disagree": 0}, "on_each_pair's_order": {"agree": 1, "disagree": 0}, "mean_difference": 0.07, "mean_absolute_difference_as_percent_of_the_mean_size": 4.1, "mean_absolute_difference_in_changes_between_members_as_percent_of_their_mean_size": 21.3}}}, {"quantity": "the largest rise on the whole way from the reactants to the products, any desorption included, in eV", "methods_and_checks": ["Plane-wave PAW DFT on slabs in the DFT code, with no zero-point terms. A learned potential proposed the structures, r²SCAN+rVV10 converged them, and any other method is a single point on those. This sort of step missed our check against measurements. Against a barrier that we estimated from the measured lifetime of SiH₃ on Si(001) and an assumed prefactor, with zero-point terms added and the lowest of our mechanisms, r²SCAN+rVV10 was 0.34 eV too low (36% of its size). On the same structures the error was 0.34 eV (37%) in HSE06-D3(BJ), 0.53 eV (56%) in rev-vdW-DF2, 0.40 eV (43%) in RPBE. RPBE has no dispersion term, so can put a state that dispersion binds, as it does a large adsorbed molecule, far too high. The methods' agreement is therefore also counted without it."], "members": [{"member": "Ge, at the two atoms of one dimer (Ge–CH₃ and Ge–H)", "note": "Its own record lists a doubt. ", "r²SCAN+rVV10": 2.93, "HSE06-D3(BJ)": 3.17, "rev-vdW-DF2": 2.75, "RPBE": 2.9}, {"member": "Si, at the two atoms of one dimer (Si–CH₃ and Si–H)", "note": "Its own record lists a doubt. In one of its states a bare dimer is flat, and the methods disagree on what that costs.", "r²SCAN+rVV10": 1.99, "HSE06-D3(BJ)": 2.21, "rev-vdW-DF2": 2.11, "RPBE": 2.16}], "agreement": {"margin": 0.03, "all methods but RPBE": {"on_each_member's_sign": {"agree": 2, "disagree": 0}, "on_each_pair's_order": {"agree": 1, "disagree": 0}}, "all methods": {"on_each_member's_sign": {"agree": 2, "disagree": 0}, "on_each_pair's_order": {"agree": 1, "disagree": 0}}, "HSE06-D3(BJ) against r²SCAN+rVV10": {"on_each_member's_sign": {"agree": 2, "disagree": 0}, "on_each_pair's_order": {"agree": 1, "disagree": 0}, "mean_difference": 0.23, "mean_absolute_difference_as_percent_of_the_mean_size": 9.3, "mean_absolute_difference_in_changes_between_members_as_percent_of_their_mean_size": 2.1}, "rev-vdW-DF2 against r²SCAN+rVV10": {"on_each_member's_sign": {"agree": 2, "disagree": 0}, "on_each_pair's_order": {"agree": 1, "disagree": 0}, "mean_difference": -0.03, "mean_absolute_difference_as_percent_of_the_mean_size": 6.1, "mean_absolute_difference_in_changes_between_members_as_percent_of_their_mean_size": 31.9}, "RPBE against r²SCAN+rVV10": {"on_each_member's_sign": {"agree": 2, "disagree": 0}, "on_each_pair's_order": {"agree": 1, "disagree": 0}, "mean_difference": 0.07, "mean_absolute_difference_as_percent_of_the_mean_size": 4.1, "mean_absolute_difference_in_changes_between_members_as_percent_of_their_mean_size": 21.3}}}, {"quantity": "the reaction energy, in eV", "methods_and_checks": ["Plane-wave PAW DFT on slabs in the DFT code, with no zero-point terms. A learned potential proposed the structures, r²SCAN+rVV10 converged them, and any other method is a single point on those. This sort of step missed our check against measurements. Against a barrier that we estimated from the measured lifetime of SiH₃ on Si(001) and an assumed prefactor, with zero-point terms added and the lowest of our mechanisms, r²SCAN+rVV10 was 0.34 eV too low (36% of its size). On the same structures the error was 0.34 eV (37%) in HSE06-D3(BJ), 0.53 eV (56%) in rev-vdW-DF2, 0.40 eV (43%) in RPBE. RPBE has no dispersion term, so can put a state that dispersion binds, as it does a large adsorbed molecule, far too high. The methods' agreement is therefore also counted without it."], "members": [{"member": "Ge, at the two atoms of one dimer (Ge–CH₃ and Ge–H)", "note": "Its own record lists a doubt.", "r²SCAN+rVV10": 0.74, "HSE06-D3(BJ)": 0.82, "rev-vdW-DF2": 0.77, "RPBE": 0.96}, {"member": "Si, at the two atoms of one dimer (Si–CH₃ and Si–H)", "note": "Its own record lists a doubt. In one of its states a bare dimer is flat, and the methods disagree on what that costs.", "r²SCAN+rVV10": 0.33, "HSE06-D3(BJ)": 0.43, "rev-vdW-DF2": 0.56, "RPBE": 0.7}], "agreement": {"margin": 0.03, "all methods but RPBE": {"on_each_member's_sign": {"agree": 2, "disagree": 0}, "on_each_pair's_order": {"agree": 1, "disagree": 0}}, "all methods": {"on_each_member's_sign": {"agree": 2, "disagree": 0}, "on_each_pair's_order": {"agree": 1, "disagree": 0}}, "HSE06-D3(BJ) against r²SCAN+rVV10": {"on_each_member's_sign": {"agree": 2, "disagree": 0}, "on_each_pair's_order": {"agree": 1, "disagree": 0}, "mean_difference": 0.09, "mean_absolute_difference_as_percent_of_the_mean_size": 16.8, "mean_absolute_difference_in_changes_between_members_as_percent_of_their_mean_size": 4.9}, "rev-vdW-DF2 against r²SCAN+rVV10": {"on_each_member's_sign": {"agree": 2, "disagree": 0}, "on_each_pair's_order": {"agree": 1, "disagree": 0}, "mean_difference": 0.13, "mean_absolute_difference_as_percent_of_the_mean_size": 24.3, "mean_absolute_difference_in_changes_between_members_as_percent_of_their_mean_size": 48.8}, "RPBE against r²SCAN+rVV10": {"on_each_member's_sign": {"agree": 2, "disagree": 0}, "on_each_pair's_order": {"agree": 1, "disagree": 0}, "mean_difference": 0.295, "mean_absolute_difference_as_percent_of_the_mean_size": 55.1, "mean_absolute_difference_in_changes_between_members_as_percent_of_their_mean_size": 36.6}}}]}